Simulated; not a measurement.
{"step": "O–H → H on another O, sought towards the channel's middle, in a cell of charge +1", "site": "one of the stack's own O atoms", "place": "2.0 Å into the amorphous HfO₂ from interface 1, amorphous In₃GaZn₂O₈ under amorphous HfO₂", "stack": "amorphous HfO₂ on amorphous In₃GaZn₂O₈", "series": ["a proton's hop in amorphous HfO₂, towards the channel's middle, in a stack of amorphous HfO₂ on amorphous In₃GaZn₂O₈, by its depth at interface 1, amorphous In₃GaZn₂O₈ under amorphous HfO₂"], "model": "The clean cell has 260 atoms and is 11.0 × 11.0 Å in the plane. It repeats 14 Å of amorphous In₃GaZn₂O₈ and 12 Å of amorphous HfO₂, with no vacuum. The periodic stack has 14 Å of amorphous In₃GaZn₂O₈ and 12 Å of amorphous HfO₂, with two abrupt interfaces and no hydrogen. Both glasses were melted and quenched together, with walls to keep their cations from mixing, on the learned potential NEP89, and then annealed on the learned potential PET-MAD, while a restraint kept the layers from polarising along the normal. This one was chosen from 8 that r²SCAN relaxed, by their energies, gaps, built-in fields and odd coordinations. It was quenched as InGaZnO₄, and In then replaced half of the Ga, evenly in depth and on the sites with more neighbours. r²SCAN aged it by keeping whichever of 812 local disturbances lowered it, and relaxed its atoms and its period at a fixed area. The glass rearranged on that replacement, with atoms moving by up to 2.3 Å, so a site may have other neighbours than in the InGaZnO₄ stack. The disorder of so small a cell leaves a built-in field of about 0.4 V/nm in the amorphous In₃GaZn₂O₈, in r²SCAN. It is one model of many possible local structures.", "method": "Plane-wave PAW DFT in our DFT code, with waves that fade out about a cutoff of 510 eV and end at 561, the one k-point (¼, ¼, ¼) and 0.01 eV of Gaussian smearing. A model of springs sketched routes for this step, with its possible partners and the sides from which they meet. PET-MAD and another learned potential followed those, and proposed 2 routes. The meta-GGA r²SCAN took a single point at each one's top, and relaxed the ends of the lowest 1, with all atoms free in a fixed lattice. It ran a climbing-image nudged elastic band of five inner images on 1 of them. The screened hybrid HSE06 then relaxed that route's ends and band again. The values in the double range-separated hybrid HISS are single points on HSE06's structures. A charge's periodic images are removed by this study's own solution of Komsa and Pasquarello's model for layered dielectrics. A band edge is the bulk's in the same functional, lined up by the potential in its layer. Every functional's start, top and end were solved with a search for lower electronic states. This is one step at one site of one model, and another mechanism can be lower. The energies have no vibrations, tunnelling or temperature.", "known_errors": "Against 10 measured activation energies of H₂'s reaction with dangling bonds and of the H's loss, with zero-point terms, HSE06 was 0.35 eV off on average (16% of their size). That missed our marks, but beat predicting no change between like cases. The others' mean misses were: HISS 0.36 eV (17%), r²SCAN 0.39 eV (18%). At the Si and Ge of a channel, its barriers counted from H₂ in the gas were on average 0.33 eV too low (21%), and its energies to free an H atom 0.48 eV too high (18%). Some of the measured barriers count from H₂ dissolved in the oxide, which could move that first error by 0.1 eV (6%) either way. Those are all in Si, SiGe, SiC or SiO₂, and no other material's, passivant's or step's energy was checked. In 162 cases drawn at random, a wider search from another seed found a top over 0.1 eV lower in r²SCAN for 11, by up to 1.05 eV (65% of its barrier). In 124 cases, VASP's r²SCAN barrier on the same structures differed by 0.01 eV on average (0.9%).", "notes": ["In HSE06 the top still has the end's bonds unstretched. They change between other images, where a top of their own wasn't climbed, and could be higher.", "In HSE06 the path passes a well of at least 0.73 eV, so it is more than one step, and only one of its tops was climbed.", "The two paths differ in whether In5–O191, O129–Hf159, Hf171–O182 and Hf143–H261 change, so some of the functionals' spread may come from that.", "HSE06's end relaxed to another structure than r²SCAN's, with an atom over 0.7 Å away, so their reaction energies and the barriers from there can't be compared."], "conventions": "The reaction energy is the end's less the start's. Each is this route's own local minimum, with the reactants or the products side by side, and their lowest form can lie well under it. Atoms keep their numbers in the clean stack, but for added ones and the site's own H, which follow those, and z runs across the layers. Each near atom is given in one periodic image, so a bond may cross the cell's edge. An IAO charge is an atom's charge in our DFT code's intrinsic atomic orbitals. This thin cell's gap is wider than the bulk's, so it can hold a carrier on atoms that it would leave in a thick layer.", "bonds_in_HSE06": {"broken": ["In5–O191", "O129–Hf159", "O136–H261", "Hf171–O182"], "formed": ["O182–H261"]}, "barrier_eV": {"HSE06": 1.17, "HISS": 1.19, "r²SCAN": 1.14}, "reverse_barrier_eV": {"HSE06": 0.67, "HISS": 0.74, "r²SCAN": 0.09}, "reaction_energy_eV": {"HSE06": 0.5, "HISS": 0.44, "r²SCAN": 1.06}, "agreement_of_the_functionals": "The hybrids' path and the others' join different structures, so their values can't be compared.", "paths": {"HSE06": {"distance_along_it_angstrom": [0.0, 2.12, 3.78, 5.42, 7.44, 8.96, 10.78], "uncorrected_energy_eV": [0.0, 0.2, 1.13, 0.4, 1.19, 0.94, 0.51], "lengths_angstrom": {"In5–O191": [2.33, 2.23, 2.33, 2.78, 2.79, 2.81, 2.64], "O129–Hf159": [2.41, 3.1, 3.15, 3.11, 2.58, 2.83, 3.34], "O136–H261": [1.0, 0.96, 1.64, 2.61, 1.62, 2.95, 3.81], "Hf171–O182": [2.43, 3.01, 3.11, 2.95, 2.67, 2.9, 3.52], "O182–H261": [3.12, 2.29, 1.0, 1.0, 1.0, 0.98, 1.01]}}, "r²SCAN": {"distance_along_it_angstrom": [0.0, 1.29, 2.35, 3.52, 4.53, 5.18, 5.87], "uncorrected_energy_eV": [0.0, 0.15, 0.39, 1.14, 1.15, 1.11, 1.06], "lengths_angstrom": {"O136–H261": [1.01, 0.97, 0.97, 1.52, 1.55, 1.85, 2.4], "Hf143–H261": [3.7, 3.1, 2.95, 2.56, 2.48, 2.34, 2.19], "O182–H261": [3.1, 2.48, 1.98, 1.03, 1.01, 0.98, 1.0]}}}, "hydrogen's_vibrations_in_r²SCAN": {"moving_atoms_with_all_others_held": ["H261"], "harmonic_modes_per_cm": {"start": [851, 1241, 2796], "top": [886, 1359, 2571], "end": [674, 1363, 2953]}, "note": "The top's unstable mode needs atoms that are held here, so it isn't among these, and the top's zero-point term keeps a mode too many.", "zero_point_energy_to_add_eV": {"barrier": {"H": -0.005, "D": -0.003}, "reverse_barrier": {"H": -0.011, "D": -0.008}, "reaction_energy": {"H": 0.006, "D": 0.004}}}, "rates": {"about": "Estimates as (kT/h) exp(−barrier/kT), with any zero-point term above, and with no entropy or tunnelling. They are for atoms that already lie as at that end, so the supply of a reactant isn't in them. A barrier under 0.15 eV has none, nor has a path with no top between its ends, or an end that is held or that lies over a dip. The isotope ratio is from the harmonic partition functions of the modes above. An error of 0.1 eV is a factor of 18 at 125 °C, and of 6 at 400 °C.", "forward at 125 °C": {"log10_per_second": {"HSE06": -1.8, "HISS": -2.1, "r²SCAN": -1.4}, "rate_over_that_with_D_for_every_moving_H": 1.1}, "forward at 400 °C": {"log10_per_second": {"HSE06": 4.4, "HISS": 4.3, "r²SCAN": 4.6}, "rate_over_that_with_D_for_every_moving_H": 1.0}, "reverse at 125 °C": {"log10_per_second": {"HSE06": 4.6, "HISS": 3.7}, "rate_over_that_with_D_for_every_moving_H": 1.1}, "reverse at 400 °C": {"log10_per_second": {"HSE06": 8.2, "HISS": 7.7}, "rate_over_that_with_D_for_every_moving_H": 1.1}}, "electrons_in_HSE06": {"gap of amorphous In₃GaZn₂O₈, eV": 2.26, "start": {"iao_charges": {"H261": 0.35, "O136": -0.84, "O182": -0.95}}, "top": {"iao_charges": {"H261": 0.34, "O136": -0.93, "O182": -0.83}}, "end": {"iao_charges": {"H261": 0.36, "O136": -0.93, "O182": -0.87}}}, "ends_in_HSE06": {"start": [{"atom": "H261", "bonds_angstrom": {"O136": 0.999}}, {"atom": "O136", "bonds_angstrom": {"H261": 0.999, "Zn55": 2.162, "Hf173": 2.166, "Hf171": 2.191}, "bond_angles_degrees": [89.1, 96.7, 98.6, 103.2, 121.9, 150.0]}, {"atom": "O182", "bonds_angstrom": {"Zn55": 1.951, "Hf143": 2.133, "In15": 2.152, "Hf171": 2.429}, "bond_angles_degrees": [97.1, 103.0, 104.9, 105.1, 119.0, 129.1]}], "end": [{"atom": "H261", "bonds_angstrom": {"O182": 1.011}}, {"atom": "O136", "bonds_angstrom": {"Zn55": 1.944, "Hf173": 2.061, "Hf171": 2.09}, "bond_angles_degrees": [101.2, 112.4, 142.0]}, {"atom": "O182", "bonds_angstrom": {"H261": 1.011, "Zn55": 1.97, "In15": 2.14, "Hf143": 2.268}, "bond_angles_degrees": [86.6, 90.9, 103.6, 114.2, 121.7, 130.9]}]}, "near_atoms_in_HSE06_angstrom": {"start": {"H261": [0.64, 0.94, 1.79], "O182": [-0.75, -0.45, -0.64], "O136": [0.14, 1.45, 1.1], "Zn55": [0.4, 1.08, -1.02], "Hf171": [-1.79, 0.44, 1.37], "O84": [1.89, -1.24, 0.31], "O129": [-0.52, -1.38, 1.94], "Hf143": [0.13, -2.27, 0.04], "O76": [2.22, 0.61, -1.69], "O109": [-2.48, 1.71, 0.06], "In15": [-1.66, -0.93, -2.53], "O229": [2.81, 1.54, 0.81], "Hf146": [2.89, -0.34, 1.81], "O195": [-0.71, -2.75, -1.9], "Zn41": [2.84, -1.22, -1.42], "O63": [-0.3, 2.76, -1.7], "Hf173": [1.44, 3.15, 1.47], "O64": [1.49, 0.63, 3.09], "O250": [0.57, -0.08, -3.81], "O237": [-3.32, -1.69, -1.41], "O214": [-1.71, 1.42, 3.13], "O89": [-0.48, 4.13, 0.9], "Hf159": [0.65, -1.11, 4.04], "Ga19": [2.18, 0.9, -3.79], "O191": [2.28, -2.44, -2.89], "O243": [0.42, 3.72, 3.34], "In5": [0.8, -1.91, -4.61]}, "top, those over 0.1 Å from the start": {"H261": [0.0, 0.0, 0.0], "O182": [-0.51, -0.52, -0.68], "O136": [0.14, 1.37, 0.85], "Zn55": [0.55, 1.42, -1.14], "Hf171": [-1.73, 0.51, 1.47], "O84": [1.92, -1.34, 0.36], "Hf143": [0.18, -2.43, 0.04], "In15": [-1.5, -0.94, -2.64], "O229": [2.89, 1.49, 0.84], "O63": [-0.41, 2.86, -1.85], "Hf173": [1.36, 2.91, 1.53], "O237": [-3.14, -1.64, -1.43], "O191": [2.44, -2.48, -2.8], "In5": [0.74, -1.81, -4.91]}, "end, those over 0.1 Å from the start": {"H261": [0.38, -0.53, -2.24], "O182": [-0.2, -0.55, -1.42], "O136": [0.05, 1.42, 1.01], "Zn55": [0.45, 1.23, -0.88], "Hf171": [-1.78, 0.54, 1.53], "O84": [1.84, -1.33, 0.38], "O129": [-0.85, -1.34, 1.45], "Hf143": [0.11, -2.38, -0.11], "O109": [-2.51, 1.53, 0.0], "In15": [-1.8, -1.13, -2.71], "Hf146": [2.8, -0.32, 1.86], "O195": [-0.86, -2.91, -1.93], "Zn41": [2.85, -1.26, -1.31], "Hf173": [1.32, 2.95, 1.54], "O64": [1.55, 0.69, 3.25], "O250": [0.71, -0.19, -3.79], "O214": [-1.71, 1.49, 3.29], "Hf159": [0.84, -0.99, 4.32], "O191": [2.32, -2.49, -2.81], "In5": [0.75, -1.91, -4.85]}}, "run_times": ["r²SCAN relaxation in our DFT code (260 atoms): 135 s on 16 vCPUs (AMD EPYC).", "r²SCAN single point with a search for lower states in our DFT code, 4 runs (260 to 261 atoms): 209 to 261 s each on 32 vCPUs (AMD EPYC).", "sketches of the reaction's routes from a model of springs: 4 s on 2 vCPUs (AMD EPYC).", "searches for saddles and their ends with a learned potential, and not DFT (261 atoms): 11 s on one shared H100.", "r²SCAN single point in our DFT code, 2 runs (261 atoms): 67 to 92 s each on 16 vCPUs (AMD EPYC).", "r²SCAN relaxation of a reaction's end in our DFT code, 2 runs (261 atoms): 170 to 352 s each on 16 vCPUs (AMD EPYC).", "search of the reaction's routes with the learned potential PET-MAD (261 atoms): 647 s on 16 vCPUs (AMD EPYC).", "r²SCAN elastic band in our DFT code (261 atoms): 1,043 s on 32 vCPUs (AMD EPYC).", "HSE06 relaxation in our DFT code (260 atoms): 35 s on one H200.", "HSE06 single point with a search for lower states in our DFT code (260 atoms): 1,199 s on 32 vCPUs (AMD EPYC).", "HSE06 relaxation of a reaction's end in our DFT code (261 atoms): 21 s on one H200.", "HSE06 relaxation of a reaction's end in our DFT code (261 atoms): 37 s on one H100.", "HSE06 elastic band in our DFT code (261 atoms): 177 s on one H200.", "HSE06 single point with a search for lower states in our DFT code, 3 runs (261 atoms): 59 to 65 s each on one H200.", "HISS single point with a search for lower states in our DFT code, 2 runs (261 atoms): 78 to 85 s each on one H200.", "HISS single point with a search for lower states in our DFT code (260 atoms): 1,479 s on 32 vCPUs (AMD EPYC).", "HISS single point with a search for lower states in our DFT code (261 atoms): 93 s on one H100.", "r²SCAN displacements of hydrogen in our DFT code, 3 runs (261 atoms): 299 to 1,165 s each on 16 vCPUs (AMD EPYC, Intel Xeon)."]}